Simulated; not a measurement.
{"formula": "Cs2LiZrBr6", "space_group": "R-3m", "property": "magnetic ground state among collinear orders", "method": {"name": "r²SCAN+rVV10", "program": "dft", "known_error": "On insulators without a U in our tests, it told rightly whether a magnet has a net moment or is an antiferromagnet in 124 of 135, missed measured ordered moments by 0.4 μB on average, and gave an order to 9 of 22 that really have none. Its competing phases and elements may have used any of our builds. Put on one zero, their energies agreed within 0.13 meV per atom in nine of ten, but about one magnetic run in fifty ended in another state."}, "notes": ["The moments are spins alone, and a site's is that within a sphere whose radius is about 0.4 of its atom's shortest bond.", "A label such as Zr1 counts that element's sites, in the structure's order.", "Without a U, the gap in r²SCAN+rVV10 of a compound with moments on an open d shell can be several times too narrow."], "caution": "Some of these results are doubtful; see the notes after them.", "values": {"magnetic_order": "antiferromagnetic", "kind_of_order_is_decided_in_this_method": true, "net_moment_μB_per_formula_unit": 0.0, "site_moments_μB": {"Zr1": [0.6, -0.6], "Zr2": [0.58, -0.58]}, "list_of_orders": [{"order": "spins opposed in half of the Zr1–Zr2 pairs at 7.66 Å", "energy_meV_per_magnetic_atom": -0.5}, {"order": "the ground state's order (spins opposed in 2/3 of the Zr1–Zr2 pairs at 7.66 Å)", "energy_meV_per_magnetic_atom": -0.3}, {"order": "parallel spins", "energy_meV_per_magnetic_atom": 0}, {"order": "spins opposed in 1/3 of the Zr1–Zr2 pairs at 7.66 Å", "energy_meV_per_magnetic_atom": 0.7}, {"order": "spins opposed in all of the Zr1–Zr2 pairs at 7.66 Å", "energy_meV_per_magnetic_atom": 1.9}]}, "structure": {"cell": {"a": 7.668, "c": 37.643}, "sites": [["Cs", "6c", 0, 0, 0.1248], ["Cs", "6c", 0, 0, 0.2915], ["Li", "6c", 0, 0, 0.4155], ["Zr", "3a", 0, 0, 0], ["Zr", "3b", 0, 0, 0.5], ["Br", "18h", 0.1659, 0.8341, 0.4587], ["Br", "18h", 0.1661, 0.8339, 0.0412]], "relaxed_in": "r²SCAN+rVV10", "starting_structure": "a calculated one from the Alexandria database"}, "ground_state": {"method": "r²SCAN+rVV10", "program": "dft", "energy_above_hull_meV_per_atom": 22}, "notes_on_the_results": {"notes": ["By their coarse meshes of k-points, the list's energies can be several meV off.", "Spins are opposed in 2/3 of the Zr1–Zr1 pairs at 7.67 Å and in 2/3 of the Zr2–Zr2 pairs at 7.67 Å. The spins form alternating (110) layers, 3.8 Å apart. With its spins parallel, the net moment is 1.00 μB per formula unit, which counts the spin outside the spheres too.", "This is the lowest state found from six collinear starts. The list's distances and energies, per Zr, are from rougher runs with fewer k-points, on the structure relaxed from parallel spins. With the two compared states relaxed and with the full k-points, this state lies 4.6 meV per Zr below parallel spins. The order that is lowest in the list ends 2.9 meV per Zr above this one. The list leaves out the state without moments, which lies at +366.", "In its magnetic order, a distortion strains the crystal by up to 0.4% and shifts atoms by up to 0.04 Å, which is averaged out in the structure that is given. Before that averaging, Zr1 has 6 Br (4 at 2.69 and 2 at 2.71 Å)."]}}